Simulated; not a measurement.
{"formula": "FeAs4", "space_group": "C2/c", "property": "relaxed structure and formation energy", "method": {"name": "r²SCAN", "program": "dft", "known_error": "On compounds other than oxides and halides in our tests, it missed measured formation enthalpies by 0.06 eV per atom and volumes by 1.6% on average. Its competing phases and elements may have used any of our builds. Put on one zero, their energies agreed within 0.13 meV per atom in nine of ten, but about one magnetic run in fifty ended in another state."}, "notes": ["A learned potential took the relaxation's first steps, and DFT finished it. No distortion of lower symmetry was looked for, except any that an order of spins or orbitals brings, so the crystal may be unstable against one.", "The hull is built from a list of measured and predicted phases of these elements, in the same method. Most of those were relaxed by a learned potential and then loosely by DFT, which in a few left the potential's cell as it was.", "In our tests the cohesive energies of 22 transition metals missed by 0.4 eV per atom on average, and a compound carries its elements' errors in proportion.", "A label such as Fe1 counts that element's sites, in the structure's order.", "r²SCAN puts the magnetic metals Cr, Fe and Co too low in energy beside many of their compounds, so one that has been made can seem unstable, most of all where that element is among its competing phases. In our tests, the formation energies of CoSb, Co₂P, Zr₂Co, HfCo₂, FeGe, FeSi and Cr₃Si lay about 0.1 to 0.2 eV per atom above measured ones, but those of Pt's alloys with Cr or Fe (CrPt₃, FePt, FePt₃ and Fe₃Pt) lay about as far below."], "caution": "Some of these results are doubtful; see the notes after them.", "values": {"formation_energy_eV_per_atom": -0.064, "energy_above_hull_meV_per_atom": 17, "cohesive_energy_eV_per_atom": 3.29, "band_gap_eV": 0.5, "gap_is_direct": false, "least_direct_gap_eV": 0.72, "density_g_per_cm3": 6.53, "volume_Å3_per_atom": 18.09, "magnetic_order": "none", "dimensions_of_bonding": 3, "is_polar": false, "nearest_neighbours_Å": {"Fe–As": 2.32}, "neighbours": {"Fe1": "6 As (2 at 2.32, 2 at 2.37 and 2 at 2.45 Å) [FeAs₆ octahedron, angles 76 to 104°]", "Fe2": "6 As (2 at 2.32, 2 at 2.37 and 2 at 2.38 Å) [FeAs₆ octahedron, angles 78 to 98°]", "As1": "2 Fe at 2.37 Å and 2 As at 2.44 and 2.53 Å", "As2": "1 Fe at 2.32 Å and 3 As (1 at 2.44, 1 at 2.48 and 1 at 2.51 Å)", "As3": "2 Fe at 2.38 and 2.45 Å and 2 As at 2.48 and 2.53 Å", "As4": "1 Fe at 2.32 Å and 3 As (1 at 2.41 and 2 at 2.48 Å)"}, "shortest_distances_of_other_pairs_Å": {"Fe–Fe": 3.74}, "lowest_mixture_of_other_formulas": [{"formula": "FeAs2", "space_group": "Pnnm", "share_of_atoms": 0.6, "formation_energy_eV_per_atom": -0.134, "structure_is_from": "the Materials Project"}, {"formula": "As", "share_of_atoms": 0.4}], "energy_above_that_mixture_meV_per_atom": 17}, "structure": {"cell": {"a": 5.477, "b": 11.108, "c": 11.899, "beta": 92.05}, "sites": [["Fe", "4c", 0.25, 0.25, 0], ["Fe", "4e", 0, 0.5808, 0.25], ["As", "8f", 0.0348, 0.4027, 0.553], ["As", "8f", 0.0575, 0.107, 0.5224], ["As", "8f", 0.2034, 0.2302, 0.2029], ["As", "8f", 0.2059, 0.0671, 0.7178]], "relaxed_in": "r²SCAN", "before_relaxation": {"source": "a guess, made by putting other elements into another crystal's structure, and relaxing or resizing it with learned potentials", "space_group": "C2/c", "cell": {"a": 5.469, "b": 11.097, "c": 11.888, "beta": 92.03}, "sites": [["Fe", "4c", 0.25, 0.25, 0], ["Fe", "4e", 0, 0.5788, 0.25], ["As", "8f", 0.0339, 0.4029, 0.5533], ["As", "8f", 0.0554, 0.1075, 0.5225], ["As", "8f", 0.2049, 0.2282, 0.2026], ["As", "8f", 0.2075, 0.0684, 0.7176]]}}, "notes_on_the_results": {"notes": ["With a gap as narrow as this crystal's, r²SCAN can put the wrong valley lowest, as it does in Ge.", "Through its 6 As, each Fe shares edges with 2 Fe.", "The formation energy is relative to ferromagnetic bcc Fe and black As (not its usual form).", "Another structure of this formula, one built by analogy with a form of FeP₄, in space group P2_1/c, lies 11 meV per atom above the crystal.", "The relaxed crystal is itself among the listed phases, one built by analogy with a form of FeP₄.", "No moments survive from a start with parallel spins.", "The band gap is indirect, from a point near k = (0.54, 0.04, 0.39) to the zone-boundary point k = (0, 1, 0). The least direct gap lies at the zone-boundary point k = (0, 1, 0). Here k is in the reciprocal axes of the conventional cell.", "In r²SCAN, a gap as narrow as this crystal's is often half the real one, or less."]}, "run_times": {"relaxation_and_ground_state": ["The learned potential PET-OMat, first guess at the structure, which DFT may not use (20 atoms): 21 s on 4 vCPUs (Intel Xeon).", "r²SCAN single point (20 atoms, 24 k-points, spin-polarised): 62 s on 4 vCPUs (Intel Xeon).", "r²SCAN single point, 2 runs (20 atoms): 23 s (128 k-points) and 30 s (147 k-points) on 16 vCPUs (Intel Xeon).", "r²SCAN relaxation (20 atoms, 75 k-points, 6 steps): 30 s on 16 vCPUs (Intel Xeon).", "r²SCAN single point with band energies, 3 runs (20 atoms, 75 k-points): from 17 s (bands at 17 k-points) to 55 s (bands at 112 k-points) on 16 vCPUs (Intel Xeon), summing to 1.9 min.", "Together these used 58 vCPU-minutes."]}}